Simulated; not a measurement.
{"formula": "Sc4PdAu2Ga", "space_group": "R-3m", "property": "electron–phonon coupling and superconductivity", "method": {"name": "An attempt at harmonic phonons and their coupling to the electrons by linear response in r²SCAN, without spin–orbit coupling", "program": "dft", "known_error": "In our tests, several metals that have been made had an imaginary phonon in PBEsol, and of the 48 that didn't, three had one in r²SCAN."}, "structure": {"cell": {"a": 4.748, "c": 23.22}, "sites": [["Sc", "6c", 0, 0, 0.1226], ["Sc", "6c", 0, 0, 0.3731], ["Pd", "3a", 0, 0, 0], ["Au", "6c", 0, 0, 0.2465], ["Ga", "3b", 0, 0, 0.5]], "relaxed_in": "r²SCAN", "starting_structure": "a calculated one from the Alexandria database"}, "values": {"electron_phonon_coupling_lambda": null, "superconducting_temperature_K": null}, "ground_state": {"method": "r²SCAN", "program": "dft", "energy_above_hull_meV_per_atom": 10, "magnetic_order": "none"}, "notes_on_the_results": {"notes": ["No value is given. In r²SCAN it has an imaginary harmonic phonon, of 3.6i meV at q = (0, 0.5, 1) in the reciprocal axes of the cell that is given. The crystal may distort, or be held by its atoms' own motion, or the functional may be wrong. A mode this small can also come from too few k-points. In that phonon, Au has 41% of the atoms' mean square displacement, Pd 32%, Sc 16% and Ga 10%. That displacement is 100% in the plane of a and b. Of the mean square motion between Au and its nearest neighbours (Sc), 9% is along the bonds and the rest across them. Spin–orbit coupling is left out, which may matter with Au."]}, "run_times": {"this_property": ["r²SCAN single point, 2 runs (8 atoms): 9 s (64 k-points) and 26 s (784 k-points) on 4 vCPUs (Intel Xeon).", "r²SCAN relaxation (8 atoms, 256 k-points, 2 steps): 23 s on 4 vCPUs (Intel Xeon).", "r²SCAN DFPT electron–phonon coupling with its ground state, Boltzmann resistivity and Eliashberg equations, stopped early after an imaginary phonon (8 atoms, 128 k-points, 16-point q-mesh): 1.7 min on 60 vCPUs (Intel Xeon).", "Together these used 1.7 vCPU-hours."]}}